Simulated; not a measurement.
{"formula": "YNi2B2C", "space_group": "I4/mmm", "property": "sound speeds, the Debye temperature, and rough estimates of the thermal conductivity", "method": {"name": "Christoffel's equation for sound, starting from the crystal as relaxed in r²SCAN+D3", "program": "dft", "run_in": "r²SCAN+D3", "by_quantity": ["Debye temperature, longitudinal speed of sound, transverse speed of sound: r²SCAN+D3, from the elastic constants"], "in_general": "The elastic constants, from strained cells in the ground state's own method, give the speeds and the Debye temperature. Cahill's model gives the conductivity of a glass, and Slack's formula a rough one for the crystal, with no scattering calculated and the anharmonicity guessed from Poisson's ratio. In our test on 51 measured crystals, with r²SCAN's elastic constants, Slack's was typically off by a factor of 2.6, either way. The ground state's own program gives the stresses. Our own scripts fit the elastic constants to them, and apply the published formulas."}, "structure": {"cell": {"a": 3.506, "c": 10.358}, "sites": [["Y", "2a", 0, 0, 0], ["Ni", "4d", 0, 0.5, 0.25], ["B", "4e", 0, 0, 0.3562], ["C", "2b", 0, 0, 0.5]], "relaxed_in": "r²SCAN+D3", "starting_structure": "a calculated one from the Materials Project"}, "values": {"longitudinal_sound_speed_of_a_polycrystal_in_km/s": 7.05, "shear_sound_speed_of_a_polycrystal_in_km/s": 3.66, "Debye_mean_of_the_sound_speeds_in_km/s": 4.06, "highest_sound_speed_in_any_direction_in_km/s": 7.73, "lowest_sound_speed_in_any_direction_in_km/s": 3.32, "acoustic_impedance_of_a_polycrystal_in_MRayl": 44.1, "Debye_temperature_from_the_elastic_constants_in_K": 550, "least_lattice_thermal_conductivity_at_300_K_by_Cahill's_model_in_W/(m_K)": 1.31, "lattice_thermal_conductivity_at_300_K_by_Slack's_formula_in_W/(m_K)": null}, "notes_on_the_results": {"notes": ["Sound, from the elastic constants by the DFT code's r²SCAN+D3: in a polycrystal 7.05 km/s lengthwise and 3.66 in shear, from a bulk modulus of 200 GPa, a shear modulus of 83.8 GPa and a density of 6.26 g/cm³. Its acoustic impedance is 44.1 MRayl.", "The three waves' speeds in km/s are 7.02, 4.80 and 3.32 along a; 6.80, 3.32 and 3.32 along c. Over all directions they range from 3.32 to 7.73.", "Debye temperature: 550 K, from a mean speed of 4.06 km/s, which is over the single crystal's directions and weights the slowest waves most.", "Cahill's model gives 1.31 W/(m K) at 300 K for the conductivity that its lattice would have as a glass, which is roughly the least that it could have.", "In r²SCAN+D3 it is a metal, whose electrons carry and scatter heat, so Slack's estimate is left out."]}, "run_times": {"this_calculation": ["r²SCAN+D3 relaxation in a fixed cell for the elastic constants, 4 runs (6 atoms, 19×19×19 k-mesh): from 52 s (5 steps) to 1.8 min (4 steps) on 16 vCPUs, summing to 4.8 min."]}}